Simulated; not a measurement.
{"formula": "MnPS3", "space_group": "C2/m", "property": "relaxed structure and ground state", "method": {"name": "PBE+U (U = 3.9 eV on Mn)", "program": "dft", "in_general": "The crystal is relaxed with density functional theory in a plane-wave PAW code, using PBE+U, with spin. That is PBE, a GGA functional, with Dudarev's U of 2.4 eV on V, 2.8 eV on Cr, 3.9 eV on Mn, 3.5 eV on Fe, 3.32 eV on Co, 6.2 eV on Ni, 4.38 eV on Mo and 6.2 eV on W. DFT starts from a learned potential's guess (PET-MAD or PET-OMat) where that lies near the starting structure, and from the starting structure too where the guess goes far. A few collinear magnetic orders are tried wherever a moment survives, and the relaxation keeps the starting symmetry unless such an order, or an order of the orbitals, lowers it. All this is at 0 K, for perfectly ordered crystals, without zero-point energy, spin–orbit coupling or long-range dispersion forces. Each U acts on the metal's d orbitals, made orthogonal to its neighbours' orbitals. The values are those that Wang et al. use (2021, Sci. Rep. 11, 15496), but we refitted V's, Cr's and Fe's to measured enthalpies, since theirs act on other orbitals and are too strong on these. With a U the d electrons can settle in several states. So where a magnetic ion's electrons have a choice of orbitals, or a magnet has little or no gap, the DFT code searches for the lowest state within the cell. Where its orbitals have less symmetry than the crystal, the atoms are free to follow.", "caveats": ["The U was chosen for oxides and halides. In our tests with r²SCAN and its own U on 17 magnetic insulators of Cr to Ni with S, Se or Te, the gaps missed the measured ones by 0.6 eV on average with that U, and by 0.7 without. Those of Cr and Mn stayed too narrow, and those of FePS₃, La₂Co₂O₃Se₂ and NiS₂ became about 1 eV too wide. It also gave gaps of about 1.5 eV to NiS, which is probably a metal (Panda et al., arXiv:1311.7443), and to FeS as it relaxed from NiS's structure, though its real form has 0.04 (quoted by Ricci and Bousquet, arXiv:1511.01327).", "The reference energies of O₂, F₂, Cl₂ and each metal with a U, and most values of U, were fitted to measured formation enthalpies, which may have included this crystal's."]}, "notes": ["The U was chosen for oxides and halides. In our tests with r²SCAN and its own U on 17 magnetic insulators of Cr to Ni with S, Se or Te, the gaps missed the measured ones by 0.6 eV on average with that U, and by 0.7 without. Those of Cr and Mn stayed too narrow, and those of FePS₃, La₂Co₂O₃Se₂ and NiS₂ became about 1 eV too wide. It also gave gaps of about 1.5 eV to NiS, which is probably a metal (Panda et al., arXiv:1311.7443), and to FeS as it relaxed from NiS's structure, though its real form has 0.04 (quoted by Ricci and Bousquet, arXiv:1511.01327)."], "caution": "Some of these results are doubtful; see the notes after them.", "structure": {"cell": {"a": 6.147, "b": 10.645, "c": 7.798, "beta": 105.01}, "sites": [["Mn", "4g", 0, 0.1667, 0], ["P", "4i", 0.4516, 0, 0.8528], ["S", "4i", 0.2507, 0, 0.2189], ["S", "8j", 0.2326, 0.3394, 0.2191]], "relaxed_in": "PBE+U (U = 3.9 eV on Mn)", "starting_structure": "a calculated one from the Materials Project", "before_relaxation": {"space_group": "C2/m", "cell": {"a": 6.076, "b": 10.515, "c": 7.053, "beta": 106.48}, "sites": [["Mn", "4g", 0, 0.1668, 0], ["P", "4i", 0.4462, 0, 0.8378], ["S", "4i", 0.2564, 0, 0.2391], ["S", "8j", 0.2405, 0.3387, 0.2391]]}}, "values": {"volume_Å3_per_atom": 24.64, "density_g_per_cm3": 2.45, "formation_energy_eV_per_atom": -0.587, "band_gap_eV": 2.48, "least_direct_gap_eV": 2.49, "magnetic_order": "antiferromagnetic", "net_spin_moment_μB_per_formula_unit": 0.0, "largest_atomic_spin_moment_μB": 4.48}, "notes_on_the_results": {"notes": ["Relaxed MnPS₃: space group C2/m, 10 atoms in the primitive cell, 24.64 Å³ per atom, 2.45 g/cm³", "Neighbours: Mn has 6 S at 2.66 Å [MnS₆ octahedron, angles 86 to 96°]. P has 3 S at 2.05 Å and 1 P at 2.22 Å. S1 has 1 P at 2.05 Å and 2 Mn at 2.66 Å. S2 has 1 P at 2.05 Å and 2 Mn at 2.66 Å. The shortest Mn–Mn distance is 3.55 Å.", "The strongest bonds, judged by their lengths, form layers, and the shortest contact between those is S–S at 4.65 Å.", "Formation energy: −0.587 eV per atom, from Mn's fitted energy, black P (space group Cmce; measured enthalpies usually start from red P or else from white P, which lies higher) and orthorhombic S₈ (space group Fddd).", "Magnetism: antiferromagnetic, with no net moment. Spins are opposed in all of the Mn–Mn pairs at 3.55 Å. The spins form alternating (010) layers, 1.8 to 3.5 Å apart. The moments within atomic spheres, whose radii are about 0.4 of each atom's shortest bond and so grow with it, are Mn ±4.48 μB.", "This is the lowest state found from 17 collinear starts. On the structure relaxed from parallel spins, rougher runs with fewer k-points give the states these energies in meV per Mn, by the share of Mn–Mn pairs that are opposed: this order (all at 3.56 Å and none at 7.80 Å), −30; all at 3.56 Å and all at 7.80 Å, −30; 1/3 at 3.56 Å and none at 7.80 Å, −18.0; 1/3 at 3.56 Å and all at 7.80 Å, −17.9; parallel, 0. With each relaxed and with the full k-points, this state lies 30 meV per Mn below parallel spins. The list leaves out further states, from −16.0 up.", "Occupations of the d shells' natural orbitals, out of 1 for each spin, with U = 3.9 eV on Mn: Mn, majority 1.00 × 3, 0.99 × 2 and minority 0.11 × 2, 0.02 × 3.", "Band gap (PBE+U): 2.48 eV, indirect, from a point near k = (0.33, 1, −0.27) to a point near k = (0.67, 0, −0.4). At their nearest, the two edges' k-points lie 0.28 Å⁻¹ apart. The least direct gap is 2.49 eV, at a point near k = (0.33, 1, −0.36). Here k is in the reciprocal axes of the conventional cell.", "The formation energy rests on energies that were fitted to oxides and halides. In our tests in r²SCAN+U such fitted energies missed the enthalpies of 11 chalcogenides and nitrides of Ti, Cr, Mn, Ce and uranium by 0.05 eV per atom on average. Several other such compounds missed by 0.25 to 0.8, and crystals like those get no formation energy here."], "on_the_method": {"caveats": ["The formation energy rests on energies that were fitted to oxides and halides. In our tests in r²SCAN+U such fitted energies missed the enthalpies of 11 chalcogenides and nitrides of Ti, Cr, Mn, Ce and uranium by 0.05 eV per atom on average."]}}, "run_times": {"this_calculation": ["PBE+U single point, 21 runs (spin-polarised): from 5 s (10 atoms, 30 k-points, light settings) to 19 s (10 atoms, 192 k-points, light settings) on 4 vCPUs, summing to 3.8 min.", "PBE+U single point, 3 runs (20 atoms, spin-polarised, light settings): from 7 s (80 k-points) to 8 s (96 k-points) on 16 vCPUs (AMD EPYC), summing to 23 s.", "PBE+U relaxation, 4 runs (10 atoms, spin-polarised): from 16 s (40 k-points, 2 steps) to 76 s (48 k-points, 12 steps) on 4 vCPUs (Intel Xeon), summing to 2.9 min.", "PBE+U relaxation, 2 runs (10 atoms, 180 k-points, spin-polarised): 10 s (2 steps) and 24 s (5 steps) on 16 vCPUs.", "PBE+U single point with band energies, 3 runs (10 atoms, 180 k-points, spin-polarised): from 9 s (bands at 20 k-points) to 14 s (bands at 44 k-points) on 16 vCPUs (AMD EPYC), summing to 36 s.", "Together these used 52 vCPU-minutes."]}}